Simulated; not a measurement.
{"material": "an amorphous solid of 27.4% PbO, 3.9% Bi₂O₃, 68.7% SiO₂ by moles", "nominal_atomic_percent": {"Bi": 2.75, "O": 62.95, "Pb": 9.78, "Si": 24.52}, "how_its_cells_were_made": "The learned potential PET-MAD-S 1.6 cooled 6 melts of about 100 atoms (starting temperature 3700 to 4300 K) at 82 to 95 K/ps, with its pressure corrected to DFT's, to 45% of their starting temperature, and then to 300 K in a few ps. VASP, in r²SCAN+rVV10 without spin, then relaxed each glass's atoms and volume at 0 K. Springs kept the hot anions from pairing. So fast a quench leaves more disorder than a real glass has, and the composition may really crystallise or unmix.", "cell": "Number 5 of 6. One cell's values scatter about the glass's.", "atoms_in_the_cell": {"Bi": 4, "O": 64, "Pb": 10, "Si": 24}, "structure": {"method": "A learned potential's quench, last relaxed in r²SCAN+rVV10 by our DFT code.", "cubic_cell_side_angstrom": 11.655, "positions_angstrom": {"Bi": [[4.45, 0.64, 8.34], [11.2, 8.72, 9.33], [2.3, 3.83, 9.03], [2.62, 8.19, 6.69]], "O": [[3.53, 5.11, 2.49], [0.61, 10.99, 0.96], [9.93, 5.31, 1.3], [2.18, 0.85, 9.28], [7.66, 9.82, 2.54], [0.25, 1.89, 3.79], [4.64, 9.13, 2.81], [7.19, 1.98, 2.39], [9.08, 2.61, 4.17], [7.49, 4.38, 0.78], [2.66, 1.92, 4.82], [6.5, 1.67, 8.68], [3.12, 1.59, 0.09], [8.9, 8.49, 9.77], [6.58, 8.25, 6.81], [6.93, 7.77, 4.34], [9.23, 0.39, 2.67], [4.83, 11.45, 10.53], [2.86, 7.27, 3.64], [1.47, 9.95, 9.4], [2.14, 4.3, 7.05], [2.24, 2.92, 2.31], [6.05, 10.77, 7.43], [5.04, 1.87, 3.79], [2.86, 7.05, 0.08], [9.15, 4.35, 8.03], [4.24, 3.9, 5.42], [0.19, 8.44, 0.19], [4.2, 8.92, 7.88], [10.35, 0.36, 6.21], [1.98, 5.06, 4.64], [8.79, 11.56, 8.33], [11.62, 4.2, 9.21], [4.92, 3.17, 1.53], [2.21, 0.39, 2.77], [9.82, 7.36, 3.5], [11.49, 0.38, 8.59], [0.03, 8.47, 5.2], [6.6, 4.06, 7.51], [7.53, 6.47, 11.01], [3.27, 9.36, 5.05], [2.93, 4.35, 0.13], [9.07, 8.13, 5.9], [9.47, 2.73, 1.49], [4.89, 1.45, 6.3], [0.93, 5.9, 2.4], [6.47, 4.06, 10.07], [9.79, 9.93, 4.11], [6.24, 9.05, 9.43], [5.21, 0.59, 1.43], [3.2, 10.7, 0.7], [3.65, 6.39, 6.26], [1.86, 11.02, 7.03], [7.8, 5.86, 6.05], [3.32, 5.62, 9.58], [10.7, 9.81, 7.62], [4.38, 2.96, 8.74], [9.97, 9.8, 1.49], [9.46, 3.82, 10.72], [10.6, 10.35, 10.64], [5.17, 5.71, 11.64], [1.98, 9.47, 2.7], [7.59, 6.4, 8.5], [9.88, 6.17, 9.74]], "Pb": [[3.75, 9.08, 10.41], [7.82, 7.48, 2.29], [7.4, 0.84, 6.7], [10.67, 5.24, 3.42], [1.01, 1.51, 11.11], [10.79, 2.53, 5.6], [7.84, 10.54, 10.21], [0.61, 10.77, 5.13], [0.59, 6.26, 0.18], [6.05, 9.99, 4.19]], "Si": [[2.01, 10.79, 1.8], [2.31, 5.84, 3.25], [9.14, 10.45, 2.72], [4.23, 2.3, 5.13], [3.42, 3.77, 1.59], [7.8, 5.14, 7.5], [5.61, 1.91, 2.29], [3.25, 8.8, 3.51], [5.98, 3.22, 8.77], [10.1, 4.57, 9.4], [10.27, 11.37, 7.7], [8.77, 1.95, 2.75], [5.83, 9.22, 7.88], [1.8, 1.83, 3.44], [8.43, 6.97, 9.76], [4.13, 0.36, 0.22], [10.17, 8.42, 4.72], [3.61, 5.75, 11.17], [11.16, 9.86, 0.42], [1.33, 11.33, 8.52], [3.05, 4.93, 5.89], [7.58, 7.48, 5.79], [6.63, 5.12, 11.27], [9.11, 4.08, 0.65]]}}, "density": {"method": "The volume that VASP's r²SCAN+rVV10 gave after the learned potential's quench.", "known_error": "It was 4% from the measured density (root mean square) in 45 oxide glasses and dense films.", "g_per_cm3": 4.83}, "thermal_conductivity": {"method": "Calculated by the harmonic theory of Allen and Feldman, in r²SCAN+rVV10 without spin, by our plane-wave PAW DFT code. That relaxed the cell's atoms again at its volume, to 0.003 eV/Å, and found its force constants by perturbation theory, at 500 eV and Γ. They were interpolated to 4×4×4 wavevectors, with the long-ranged forces of the Born charges. A mode's diffusivity sums its couplings to the others by the heat flux, and we gave that sum's delta function a Gaussian's standard deviation of 1.2 meV, which is four spacings of the lower half of the modes. The modes have Bose–Einstein statistics, and the structure is frozen at every temperature. Anharmonicity, the long free paths of sound waves, any electrons' heat and a film's interfaces are left out.", "known_error": "It usually reads low, and it failed its check on films. For about 55 bulk oxide glasses at room temperature, it gave a median 0.8 of the measured value, and 0.65 to 1.1 for eight in ten. About a quarter of those were measured as diffusivities, which we multiplied by our own heat capacities. For 19 oxide and nitride films the median was 0.8 too, but that range was 0.5 to 1.6, and it predicted the changes between one laboratory's films no better than assuming none. In–Zn and In–Ga–Zn oxides read 0.45 to 0.75, and no oxide of Hf or Zr could be checked. Other temperatures are nearly unchecked, and the cold values can be much lower still, as Si₃N₄'s was at 100 K.", "cautions": ["Some of these results are doubtful; see the notes after them."], "at_300_k_w_per_m_k": 0.499, "along_x_y_and_z_at_300_k_w_per_m_k": [0.488, 0.562, 0.447], "by_temperature_w_per_m_k": {"100 K": 0.282, "150 K": 0.365, "200 K": 0.423, "250 K": 0.466, "300 K": 0.499, "400 K": 0.545, "500 K": 0.574, "600 K": 0.594}, "notes_on_the_results": {"cautions": ["In this cell, some interpolated modes away from Γ are imaginary, and are left out."]}}, "dielectric_response": {"method": "Perturbation theory in r²SCAN+rVV10 by our DFT code, on a shifted 2×2×2 mesh, with the ions' part from the harmonic modes at Γ. One soft mode can dominate that part in a cell.", "known_error": "These weren't themselves checked against measurements. In 356 oxide cells both constants were a median 2% above those of a method in VASP, whose static constant erred by about 25% against measured oxides. That one was 1.6 to 1.8 times too high for five of nine films with much La or Zr, and only 0.4 to 0.6 of the four highest measured constants, those of Nb₂O₅, SrTa₂O₆, LaLuO₃ and a bismuth borate.", "electronic_dielectric_constant": 3.07, "static_dielectric_constant": 11.8, "mean_born_charges_e": {"Bi": 3.63, "O": -1.91, "Pb": 2.72, "Si": 3.36}}, "run_times": ["r²SCAN+rVV10 relaxation, perturbation theory with a field and Allen–Feldman sums in our DFT code (102 atoms): 667 s on 16 vCPUs (AMD EPYC)."]}